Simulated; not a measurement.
{"material": "amorphous SiO₂/largely crystalline HfO₂ with an oxide layer of Tb, at 10.9×10¹⁴ cations/cm²", "family": "thinner and thicker dipole layers between amorphous silica and largely crystalline hafnia", "design": {"dopant": "Tb", "codopant": null, "share": 50, "cations": 12}, "added_cations_1e14_per_cm2": {"Tb": 10.88}, "method": "Learned potentials made this structure. NEP89 quenched the two films, and PET-MAD relaxed them, and then, with every mass set to 25 u, melted the middle of the stack at 5000 K, held it at 3200 K for 4.5 ps, cooled it to 1400 K in 9 ps and then to 100 K, and relaxed it. r²SCAN in our DFT code at 500 eV (PAW, Γ point, dipole correction) then relaxed it for up to 12 steps, towards 0.12 eV/Å. Atoms tagged 0 stayed where the potentials put them, and those tagged 2 moved as one body. The undoped stacks' and crystalline oxides' values were calculated beforehand in our DFT code, with the same PAW files. A threshold shift is the vacuum step of a blank, which is the same stack with a layer of HfO₂, less this stack's. The learned potential is poor for open 4f shells, so it melted Y in place of Tb, and only the DFT relaxation tells the two apart. There Tb is trivalent, with its 4f electrons held in the core, so their levels are left out of the gap. The blank's layer has as many cations as this one. What HSE06 adds to the blank is taken from a blank with eight. No cell was tested for whether bonds still join the silica to the hafnia.", "check_against_measurements": "At this dose the method failed its check. With La, Al and Y, mean shifts from the blank were 0.37 V off, where predicting no shift gives 0.29, though the three came out in the measured order. From the stack with no layer, which wasn't the check's zero, they were 0.20 V off. The measured values were interpolated or scaled from other doses, and the other elements and quantities are unchecked at this one. No measured shift was compared for Tb.", "limits": "There is no silicon channel, gate metal or fixed charge, and the layer was put at the interface by hand. The potentials have no explicit long-range electrostatics. PET-MAD's energies favour large dipoles more than r²SCAN's do, so it probably exaggerates differences between layers. The slab's free faces can set its gap. The melt's height is fixed by an assumed volume for each oxide, which the added thickness mostly repeats.", "note": "This is one small glass. Its step scatters from glass to glass by 0.6 to 1.2 V, depending on the layer, so only the mean of many is a prediction. A state's shares are as our DFT code divides it among the atoms, and another division would give other shares.", "caution": "Some of these results are doubtful; see the notes after them.", "zero_of_the_shifts": "The blank only adds HfO₂ to HfO₂, which should shift nothing, yet its vacuum step lies 0.41 ± 0.05 V from that of the stack with no layer, for an unknown cause. So the zero of these shifts is unsure by about that much, and those from the blank were mostly more negative than the measured ones.", "threshold_shift_of_all_cells_V": {"mean": -0.633, "standard_error": 0.089, "cells": 128, "mean_from_the_stack_with_no_layer": -0.223}, "r2SCAN": {"vacuum_step_hafnia_less_silica_eV": -1.121, "slab_gap_eV": 4.517, "highest_filled_state_shares": {"Si": 0.0, "O": 0.95, "Hf": 0.04, "Tb": 0.01}, "lowest_empty_state_shares": {"Si": 0.0, "O": 0.4, "Hf": 0.59, "Tb": 0.01}, "threshold_shift_V": -0.542, "largest_force_left_eV_per_angstrom": 0.109, "dopants": {"Tb": {"effective_coordination_number": 5.25, "oxygen_bond_angstrom": 2.283, "share_of_its_oxygens_on_Si": 0.38, "share_of_its_oxygens_on_Hf": 0.6}}, "Si_O_Si_bridges": 41, "oxygens_on_one_Si": 14, "O_O_bonds": 0}, "structure_from_the_learned_potentials": {"cell_angstrom": [10.5, 10.5, 31.0], "elements": "Si O O Si O O O O O O O O O O Si O O O O Si O Si O Si O O O Si O O Si O Si Si O O O O O Si O O Si Si Si Si Si O O O O O O Si Si O O O Si Si Si Si O O O O O O Si Si O O O O O Hf O O Hf Hf O O O Hf Hf O Hf O Hf O O Hf O O O O O O O O O O Hf Hf O Hf O Hf Hf Hf O O Hf O O O O O O O O Hf O O O O O O Hf O O Hf O Hf Hf O Hf O Hf Hf Hf O O O Tb Tb Tb O O O Tb O Tb Tb O O O Tb O O O O Tb O Tb Tb O O Tb O Tb O O O", "tags": "011000001100101101111111010100100110011011101011111001101100001100000110122221121212221222111222221221211121111121112211121121211222111122212122111111111111111111111111111111", "positions_angstrom": [[5.218, 5.362, 8.21], [0.511, 4.352, 12.722], [8.125, 6.171, 10.235], [4.324, 3.213, 6.321], [1.137, 1.319, 6.137], [6.629, 0.207, 6.339], [0.399, 10.289, 8.291], [4.559, 6.758, 7.651], [0.175, 7.022, 12.245], [0.705, 8.717, 15.392], [2.836, 3.386, 5.679], [2.194, 7.564, 6.867], [0.901, 8.531, 10.269], [7.838, 1.337, 8.456], [2.27, 2.335, 9.435], [8.974, 6.321, 15.535], [4.456, 1.588, 6.45], [8.939, 9.322, 9.655], [7.476, 3.008, 13.051], [8.612, 9.84, 11.147], [5.312, 5.108, 9.8], [3.93, 10.234, 9.443], [4.628, 4.678, 16.455], [5.123, 3.642, 10.476], [0.028, 6.51, 5.718], [1.994, 8.853, 12.702], [10.154, 7.907, 7.872], [5.141, 5.998, 15.694], [5.563, 3.87, 5.445], [4.366, 4.037, 7.743], [0.793, 5.618, 11.704], [4.326, 9.26, 6.498], [7.028, 4.199, 6.147], [9.189, 5.096, 9.447], [5.779, 6.892, 11.714], [3.38, 8.829, 8.863], [7.637, 2.713, 6.355], [4.256, 10.02, 11.006], [2.783, 0.828, 9.218], [1.472, 2.885, 6.415], [7.154, 2.181, 18.238], [9.951, 9.668, 12.113], [7.738, 6.614, 14.498], [0.607, 7.782, 6.548], [5.938, 2.62, 13.109], [0.201, 0.11, 6.67], [0.646, 8.543, 11.9], [1.289, 2.513, 10.674], [4.995, 3.664, 12.118], [5.829, 0.344, 16.728], [3.077, 1.136, 12.926], [1.792, 2.91, 8.007], [9.182, 0.542, 6.358], [7.378, 6.991, 11.549], [7.832, 2.12, 9.858], [9.522, 5.233, 7.768], [6.294, 2.622, 10.096], [0.112, 5.324, 10.232], [10.381, 8.952, 9.104], [7.81, 1.194, 6.855], [5.103, 0.162, 6.891], [3.623, 8.076, 7.437], [8.696, 3.526, 9.76], [8.245, 0.952, 10.982], [5.194, 0.178, 8.499], [0.514, 9.245, 5.834], [6.644, 5.122, 7.442], [0.252, 3.848, 5.942], [9.777, 5.136, 6.181], [4.365, 0.21, 12.504], [2.44, 5.655, 11.757], [8.309, 4.967, 5.459], [0.302, 6.973, 21.163], [5.377, 8.506, 23.73], [5.378, 5.787, 23.546], [1.88, 7.041, 25.128], [1.879, 5.788, 23.546], [7.508, 5.075, 18.15], [9.108, 5.741, 21.327], [5.375, 1.786, 25.119], [1.419, 0.833, 16.734], [3.625, 0.493, 25.484], [7.08, 10.058, 21.967], [7.126, 9.624, 24.016], [0.127, 4.378, 24.034], [1.874, 3.261, 23.737], [7.207, 0.066, 18.24], [7.124, 2.933, 25.554], [8.874, 1.786, 25.122], [8.877, 3.264, 23.741], [5.693, 1.132, 12.466], [1.946, 5.859, 21.476], [7.171, 4.976, 21.628], [7.126, 8.188, 25.55], [1.87, 0.537, 23.533], [8.881, 5.792, 23.552], [8.874, 0.539, 23.533], [1.879, 8.508, 23.73], [3.271, 9.567, 16.107], [0.125, 2.932, 25.555], [5.375, 0.535, 23.532], [5.917, 7.399, 20.398], [3.627, 4.376, 24.026], [0.663, 3.179, 20.098], [0.298, 4.486, 21.896], [5.153, 5.441, 21.175], [3.628, 8.189, 25.549], [1.659, 0.373, 21.277], [3.349, 4.518, 18.13], [7.304, 3.532, 19.692], [7.433, 8.569, 17.788], [5.469, 3.412, 20.492], [5.378, 7.04, 25.129], [3.608, 10.046, 21.709], [10.495, 9.714, 21.866], [3.488, 8.561, 18.6], [7.124, 0.491, 25.489], [3.63, 5.744, 25.501], [3.55, 4.545, 21.979], [8.734, 10.219, 19.62], [0.179, 3.009, 18.157], [3.628, 9.624, 24.012], [8.467, 6.955, 19.888], [8.856, 0.265, 16.863], [7.128, 5.744, 25.506], [5.494, 10.396, 19.586], [8.878, 8.51, 23.738], [0.004, 1.713, 21.288], [4.362, 8.677, 20.305], [5.377, 3.26, 23.735], [0.135, 5.745, 25.509], [1.874, 1.786, 25.121], [4.838, 5.524, 19.115], [6.698, 6.857, 18.604], [10.184, 1.738, 16.571], [2.302, 1.873, 20.112], [0.129, 9.626, 24.014], [0.122, 0.491, 25.489], [8.88, 7.043, 25.134], [8.801, 0.492, 21.459], [7.127, 4.378, 24.031], [2.011, 5.557, 17.123], [3.625, 2.934, 25.55], [0.132, 8.189, 25.548], [1.805, 10.38, 14.62], [2.995, 0.416, 18.084], [9.225, 8.56, 16.177], [7.622, 2.043, 21.021], [3.772, 2.564, 17.756], [0.088, 1.559, 14.543], [2.514, 3.234, 12.236], [5.499, 7.106, 16.847], [3.879, 7.397, 12.561], [10.159, 8.507, 19.718], [5.232, 2.656, 14.529], [7.607, 8.65, 11.611], [1.478, 9.861, 19.589], [5.546, 1.217, 21.393], [7.372, 8.178, 14.802], [9.27, 4.269, 19.924], [8.077, 6.347, 12.917], [6.497, 5.608, 14.875], [5.614, 2.593, 16.588], [3.614, 3.099, 10.137], [9.734, 5.119, 17.371], [9.434, 3.259, 13.776], [9.345, 3.522, 15.914], [4.553, 9.438, 13.495], [5.345, 9.052, 15.573], [3.52, 7.057, 21.255], [2.064, 7.741, 16.866], [1.99, 4.735, 19.763], [10.456, 7.5, 17.768], [4.133, 6.838, 14.713]]}, "structure_after_r2SCAN": {"cell_angstrom": [10.5, 10.5, 31.0], "elements": "Si O O Si O O O O O O O O O O Si O O O O Si O Si O Si O O O Si O O Si O Si Si O O O O O Si O O Si Si Si Si Si O O O O O O Si Si O O O Si Si Si Si O O O O O O Si Si O O O O O Hf O O Hf Hf O O O Hf Hf O Hf O Hf O O Hf O O O O O O O O O O Hf Hf O Hf O Hf Hf Hf O O Hf O O O O O O O O Hf O O O O O O Hf O O Hf O Hf Hf O Hf O Hf Hf Hf O O O Tb Tb Tb O O O Tb O Tb Tb O O O Tb O O O O Tb O Tb Tb O O Tb O Tb O O O", "tags": "011000001100101101111111010100100110011011101011111001101100001100000110122221121212221222111222221221211121111121112211121121211222111122212122111111111111111111111111111111", "positions_angstrom": [[5.218, 5.362, 8.21], [0.536, 4.49, 12.668], [8.08, 6.206, 10.171], [4.324, 3.213, 6.321], [1.137, 1.319, 6.137], [6.629, 0.207, 6.339], [0.399, 10.289, 8.291], [4.559, 6.758, 7.651], [0.1, 7.1, 12.244], [0.391, 8.879, 15.037], [2.836, 3.386, 5.679], [2.194, 7.564, 6.867], [0.886, 8.518, 10.261], [7.838, 1.337, 8.456], [2.241, 2.336, 9.435], [8.614, 6.448, 15.483], [4.456, 1.588, 6.45], [8.937, 9.352, 9.632], [7.388, 3.149, 12.863], [8.575, 9.884, 11.109], [5.289, 5.131, 9.79], [3.907, 10.256, 9.412], [4.058, 4.859, 16.155], [5.074, 3.662, 10.432], [0.028, 6.51, 5.718], [1.937, 8.994, 12.617], [10.154, 7.907, 7.872], [4.716, 6.139, 15.439], [5.563, 3.87, 5.445], [4.366, 4.037, 7.743], [0.766, 5.739, 11.633], [4.326, 9.26, 6.498], [7.028, 4.199, 6.147], [9.144, 5.122, 9.42], [5.728, 6.982, 11.551], [3.38, 8.829, 8.863], [7.637, 2.713, 6.355], [4.217, 10.062, 10.974], [2.758, 0.838, 9.187], [1.472, 2.885, 6.415], [6.953, 2.316, 18.05], [9.922, 9.757, 12.072], [7.427, 6.684, 14.383], [0.607, 7.782, 6.548], [5.872, 2.737, 13.036], [0.201, 0.11, 6.67], [0.588, 8.609, 11.878], [1.255, 2.533, 10.662], [4.912, 3.752, 12.06], [5.34, 0.635, 16.61], [3.024, 1.236, 12.842], [1.792, 2.91, 8.007], [9.182, 0.542, 6.358], [7.323, 7.026, 11.463], [7.786, 2.15, 9.842], [9.522, 5.233, 7.768], [6.24, 2.645, 10.033], [0.052, 5.399, 10.198], [10.381, 8.952, 9.104], [7.81, 1.194, 6.855], [5.103, 0.162, 6.891], [3.623, 8.076, 7.437], [8.651, 3.559, 9.75], [8.177, 0.978, 10.959], [5.194, 0.178, 8.499], [0.514, 9.245, 5.834], [6.644, 5.122, 7.442], [0.252, 3.848, 5.942], [9.777, 5.136, 6.181], [4.315, 0.311, 12.447], [2.393, 5.811, 11.583], [8.309, 4.967, 5.459], [-0.166, 7.237, 20.908], [4.919, 8.731, 23.411], [4.921, 6.012, 23.226], [1.423, 7.267, 24.808], [1.422, 6.013, 23.226], [6.673, 5.094, 17.946], [8.689, 5.982, 20.955], [4.917, 2.011, 24.8], [1.159, 0.989, 16.452], [3.168, 0.718, 25.164], [6.611, 10.207, 21.648], [6.668, 9.849, 23.696], [-0.33, 4.604, 23.714], [1.417, 3.486, 23.418], [6.833, 0.259, 17.98], [6.666, 3.159, 25.234], [8.416, 2.011, 24.802], [8.419, 3.49, 23.421], [5.63, 1.245, 12.406], [1.514, 6.142, 21.169], [6.773, 5.214, 21.239], [6.668, 8.413, 25.23], [1.413, 0.763, 23.213], [8.423, 6.018, 23.232], [8.416, 0.764, 23.213], [1.421, 8.734, 23.41], [2.988, 9.715, 15.782], [-0.333, 3.158, 25.235], [4.918, 0.761, 23.212], [5.48, 7.527, 20.0], [3.169, 4.601, 23.706], [0.295, 3.402, 19.907], [-0.175, 4.732, 21.584], [4.672, 5.588, 20.786], [3.171, 8.415, 25.229], [1.27, 0.651, 21.005], [2.761, 4.621, 17.823], [6.961, 3.711, 19.487], [6.942, 8.8, 17.357], [5.066, 3.622, 20.17], [4.92, 7.265, 24.809], [3.188, 10.24, 21.418], [10.094, 9.939, 21.554], [3.118, 8.718, 18.28], [6.666, 0.717, 25.169], [3.173, 5.97, 25.181], [3.058, 4.776, 21.637], [8.303, 10.298, 19.35], [0.074, 3.158, 17.935], [3.17, 9.85, 23.692], [8.138, 7.104, 19.357], [8.549, 0.448, 16.62], [6.67, 5.97, 25.186], [5.073, 10.583, 19.294], [8.42, 8.736, 23.418], [-0.5, 1.886, 20.891], [3.953, 8.87, 19.998], [4.92, 3.486, 23.415], [-0.323, 5.971, 25.19], [1.416, 2.011, 24.801], [4.066, 5.682, 18.854], [6.337, 7.036, 18.274], [9.929, 1.912, 16.374], [1.982, 2.312, 20.205], [-0.329, 9.852, 23.694], [-0.335, 0.717, 25.17], [8.422, 7.268, 24.815], [8.336, 0.638, 21.163], [6.669, 4.604, 23.712], [1.411, 5.635, 16.705], [3.167, 3.159, 25.23], [-0.326, 8.414, 25.228], [1.492, 10.611, 14.345], [2.889, 0.516, 17.646], [8.926, 8.768, 15.894], [7.163, 2.209, 20.83], [3.433, 2.749, 17.569], [-0.163, 1.801, 14.349], [2.472, 3.362, 12.21], [5.047, 7.236, 16.6], [3.801, 7.581, 12.308], [9.924, 8.787, 19.403], [5.206, 2.804, 14.464], [7.617, 8.667, 11.582], [1.194, 10.213, 19.283], [5.041, 1.442, 21.088], [7.082, 8.259, 14.557], [8.898, 4.521, 19.521], [7.925, 6.313, 12.856], [6.13, 5.726, 14.719], [5.376, 2.996, 16.548], [3.572, 3.121, 10.1], [9.718, 5.352, 17.22], [9.286, 3.589, 13.661], [9.135, 3.726, 15.801], [4.54, 9.53, 13.384], [5.149, 9.233, 15.474], [3.076, 7.327, 20.989], [1.776, 7.878, 16.439], [1.4, 5.112, 19.406], [10.244, 7.784, 17.461], [3.742, 6.954, 14.435]]}, "notes_on_the_results": {"known_limit": "Where our DFT code holds a lanthanide's 4f shell in the core, it uses pslibrary's PAW files with an added f projector. That projector was set by agreement with VASP, so a repeat in VASP isn't wholly independent. "}, "run_times": ["melt and quench of 2 cells with the learned potential PET-MAD, 64 runs (174 atoms): 2,714 to 5,619 s each on 4 vCPUs (AMD EPYC, Intel Xeon).", "r²SCAN relaxation in our DFT code, 128 runs (174 atoms): 144 to 793 s each on 16 vCPUs (AMD EPYC, Intel Xeon).", "HSE06 single point in our DFT code, 4 runs (174 atoms): 538 to 1,112 s each on 16 vCPUs (AMD EPYC, Intel Xeon)."]}